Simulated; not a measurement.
{"formula": "Pa2Sn2Se7", "space_group": "Imm2", "property": "electric field gradients and quadrupole couplings", "method": {"name": "r²SCAN+rVV10", "program": "dft", "known_error": "In our tests on 74 crystals, 83 quadrupole couplings of various elements lay typically 10% from the measured ones, and within 25% four times in five, though small ones can be far off."}, "notes": ["The gradients are for atoms at rest. Vzz is the tensor's principal value of largest size. A site's number counts its element's sites in the structure's order.", "Spin–orbit coupling is left out, which can move the gradients at and beside Pa and Sn. In our tests it moved some heavy elements' by next to nothing, and Bi's in Bi₂Se₃ by over half.", "The remaining notes are on the crystal's structure and ground state.", "Few compounds of Pa have been made, so a missing competing phase is likelier than usual.", "The ground state's two gaps alone don't show whether spin–orbit coupling has inverted the bands.", "With spin–orbit coupling a gap in r²SCAN+rVV10 is usually too narrow, unless the bands are inverted, so it needn't be nearer the real one than the gap without."], "caution": "Some of these results are doubtful; see the notes after them.", "values": {"sites": {"Pa": {"Vzz_1e21_V_per_m2": null}, "Sn1": {"Vzz_1e21_V_per_m2": -11.0, "asymmetry": 0.31}, "Sn2": {"Vzz_1e21_V_per_m2": -6.3, "asymmetry": 0.04}, "Se1": {"Vzz_1e21_V_per_m2": 13.8, "asymmetry": 0.86, "Vzz_axis": "along c (towards a neighbouring Sn)"}, "Se2": {"Vzz_1e21_V_per_m2": 3.86, "asymmetry": 0.11, "Vzz_axis": "at 56° to its shortest bond (to Pa)"}, "Se3": {"Vzz_1e21_V_per_m2": 4.93, "asymmetry": 0.99}, "Se4": {"Vzz_1e21_V_per_m2": 6.15, "asymmetry": 0.88, "Vzz_axis": "at 53° to its shortest bond (to Pa)"}}}, "structure": {"cell": {"a": 4.003, "b": 15.131, "c": 9.13}, "sites": [["Pa", "4d", 0, 0.242, 0], ["Sn", "2a", 0, 0, 0.2432], ["Sn", "2b", 0, 0.5, 0.2394], ["Se", "2a", 0, 0, 0.9428], ["Se", "4d", 0, 0.1277, 0.5133], ["Se", "4d", 0, 0.3182, 0.3031], ["Se", "4d", 0, 0.3489, 0.6908]], "relaxed_in": "r²SCAN+rVV10", "starting_structure": "a calculated one from the Alexandria database"}, "ground_state": {"method": "r²SCAN+rVV10", "program": "dft", "energy_above_hull_meV_per_atom": 23, "magnetic_order": "none"}, "notes_on_the_results": {"notes": ["In 10²¹ V/m², Vzz comes out as −27.2 (asymmetry 0.82) at Pa. That isn't given as a value, since the f shell may be partly filled, and this calculation can't be relied on for which of its orbitals are filled.", "By Löwdin's projections, Se1's p orbital along the axis of Vzz holds 1.37 electrons, and the two across it 1.58 each on average; Se3's p orbital along the axis of Vzz holds 1.39 electrons, and the two across it 1.46 each on average; Se4's p orbital along the axis of Vzz holds 1.43 electrons, and the two across it 1.49 each on average. These counts move charge from anions to cations, so they compare only between sites with like neighbours, and to about 0.03 electron. In our tests such counts followed large changes of a gradient, but not always those of about 10%.", "Where the asymmetry is near 1, Vzz's sign and axis say little.", "The remaining notes are on the crystal's structure and ground state.", "At its size, the gap in r²SCAN+rVV10 is typically 20 to 40% too narrow, by our tests, and can be under half the real one."]}, "run_times": {"this_property": ["r²SCAN+rVV10 single point with electric field gradients (11 atoms, 135 k-points): 1.7 min on 4 vCPUs (Intel Xeon).", "r²SCAN+rVV10 single point (11 atoms, 135 k-points): 1.9 min on 4 vCPUs (Intel Xeon).", "Together these used 14 vCPU-minutes."]}}